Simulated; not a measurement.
{"property": "binding energies and charge levels of a defect pair", "host": "bixbyite In₂O₃", "formula": "In2O3", "space_group": "Ia-3", "defect": "a vacancy of O next to an interstitial H", "symbol": "v_O–H_i", "method": "The defects' values and the gaps are calculated by DFT, and not measured. The main ones are the hybrid HSE06's, with PBE0's and r²SCAN's beside them where those were obtained. The program is the DFT code, a plane-wave PAW code, at 420 eV, with one mean-value k-point in each supercell. In every functional the cell is held at r²SCAN's lattice, and the host's sites and the distances between them are r²SCAN's. At each charge r²SCAN relaxed many starts in the small cell (sites, bonds made or broken, spins and random moves), and the best of those in the main cell. HSE06 then relaxed the best few at the charges that might be stable, with further starts where a carrier might settle on one atom. PBE0, whose gap is wider, relaxed HSE06's lowest states again. Charged cells have Kumagai and Oba's correction (Phys. Rev. B 89, 195205), by our own code, with the static permittivity. Band edges are the perfect crystal's in the same functional, a hybrid's from a coarse mesh plus r²SCAN's change to a fine one, and they aren't shifted to the measured gap. As a check of the size, r²SCAN's lowest structures were relaxed again in the large cell. There is no spin–orbit coupling, dispersion term or vibrational energy. Each run's spin is collinear and fixed. Open shells with no net spin were tried only on dangling bonds in a covalent crystal, or where some moments had turned over by themselves. Holes on separate anions were mostly tried only with parallel spins, so their net spin is undecided.", "known_error": "Against 60 measured levels of pairs, most of them in Si and none a deep one in an oxide, this method's HSE06 missed by 0.09 eV on average and by at most 0.42, so close levels or spins may be in the wrong order, and 14 of the 60 came out metastable or at or beyond a band's edge. Against 18 measured binding energies HSE06 missed by 0.21 eV on average and by at most 0.74, nearly always binding too strongly. Other functionals' values weren't checked against measurements. Levels in wide-gap oxides and nitrides are probably less sure, since they move with the share of exact exchange. The large cell moved about 95% of r²SCAN's levels and bindings by 0.09 eV or less, though it tends to move a layered host's further. Searching 61 defects again, with three times the random moves, found a lower state in HSE06 for 5 of them, by 0.2 to 0.5 eV, and at 7 of 183 stable charges.", "definitions": "The two parts are nearest neighbours of their kinds of site, and an interstitial lies beside its partner or on an atom beside it. A binding energy is the separate parts' energy less the pair's, so it's positive where they attract. At a fixed charge the parts share it in the cheapest way that their counted states allow, which may leave a hole (h⁺) or an electron (e⁻) to the crystal. At a given Fermi level each has its own stable charge, and electrons come and go at that level. A neutral defect is the lowest of its neutral state and its charged ones with their carriers given to the crystal, at the band's edge or self-trapped. Each charge has the lowest sites, shape and spin that were found for it, so a level may join states on unlike sites. Levels are thermodynamic. Stable charges, structures and unlabelled values are HSE06's. A level at or just beyond an edge is of a localised state, and may lie inside the real gap, above all where HSE06's is too narrow. Another functional's values are for the same charges, from its own valence band, and may lie outside its own gap. They're left out where no such state was obtained in it, or its lowest isn't counted. A state isn't counted if a carrier has over 30% of its weight spread on the far half of the atoms, so shallow, hydrogen-like levels are missing, and such a donor or acceptor shows as charged across the gap. Nor is one in which the host breaks down at an extreme charge, by joining its anions with more holes than the parts bring or by further atoms leaving their sites, though most that have a milder charge's shape do count, as do most pairs with v_O at +2. Such states weren't searched in full. A state's energy is its cell's less the perfect cell's, with its electrons exchanged at the valence band's top and no reservoir for its atoms. Its nearest atoms are in Å from its middle. An atom's moment is the spin in its share of the cell, which can be a neighbour's dangling bond's. A small v is a vacancy.", "band_gap_eV": {"HSE06": 2.6, "PBE0": 3.3, "r2SCAN": 1.66}, "binding_energies": {"at_fixed_charge": [{"reaction": "v_O(+2) + H_i(+1) → v_O–H_i(+3)", "binding_eV": {"HSE06": -0.54, "PBE0": -0.54, "r2SCAN": -0.56, "r2SCAN_in_the_large_cell": -0.55}}, {"reaction": "v_O(+1) + H_i(+1) + e⁻ → v_O–H_i(+1)", "binding_eV": {"HSE06": 0.54}}], "by_fermi_level_in_HSE06": [{"fermi_level": "the host's own trapped hole's", "reaction": "v_O(+2) + H_i(+1) → v_O–H_i(+3)", "binding_eV": {"HSE06": -0.54}}, {"fermi_level": "mid-gap", "reaction": "v_O(+2) + H_i(+1) → v_O–H_i(+3)", "binding_eV": {"HSE06": -0.54}}, {"fermi_level": "the conduction band's bottom", "reaction": "v_O(+1) + H_i(+1) + e⁻ → v_O–H_i(+1)", "binding_eV": {"HSE06": 0.54}}], "between_neutral_defects_in_HSE06": {"binding_eV": {"HSE06": 0.54}, "with_their_carriers_in_the_crystal": ["v_O–H_i(+1)", "v_O(+1)", "H_i(+1)"]}}, "stable_charges_in_HSE06": [3, 1], "charge_transition_levels": [{"transition": "(+3/+1)", "above_valence_band_eV": {"HSE06": 2.02, "PBE0": 2.41, "r2SCAN": 1.18, "r2SCAN_in_the_large_cell": 1.2}, "below_conduction_band_in_HSE06_eV": 0.58}], "levels_of_metastable_charges_between": [{"transition": "(+3/+2)", "above_valence_band_eV": {"HSE06": 2.26, "r2SCAN": 1.42}, "below_conduction_band_in_HSE06_eV": 0.34}, {"transition": "(+2/+1)", "above_valence_band_eV": {"HSE06": 1.79, "r2SCAN": 0.95}, "below_conduction_band_in_HSE06_eV": 0.82}], "parts_alone": {"v_O": {"stable_charges_in_HSE06": [2, 1], "charge_transition_levels": [{"transition": "(+2/+1)", "above_valence_band_eV": {"HSE06": 2.52, "PBE0": 2.93, "r2SCAN": 1.69}, "below_conduction_band_in_HSE06_eV": 0.08}], "levels_at_or_just_beyond_an_edge_in_HSE06": [{"transition": "(+1/0)", "above_valence_band_eV": {"HSE06": 2.7, "PBE0": 3.09, "r2SCAN": 1.88}, "below_conduction_band_in_HSE06_eV": -0.09, "below_conduction_band_in_PBE0_eV": 0.21}]}, "H_i": {"stable_charges_in_HSE06": [1], "charge_transition_levels": []}}, "states": [{"method": "HSE06", "charge": 3, "stable_for_fermi_levels_eV": [0.0, 2.02], "net_spin_μB": 0, "structure": "One H lies between the sites, with 1 O at 0.98 Å. A 4-fold site of O is empty, 3.16 Å from the H.", "energy_eV": {"HSE06": 545.402}, "of_which_Kumagai_Oba_correction_eV": 1.163, "nearest_atoms": ["H 0.88 1.08 0.76", "O 1.54 1.51 1.34", "O -0.41 1.54 -0.37", "In 0.68 3.37 0.56", "In -1.92 -2.30 -2.45", "In 0.45 0.45 -2.02", "In -1.92 0.49 0.72", "O -0.47 -0.64 1.82", "O 1.72 -0.68 -0.76", "In 0.90 -1.98 0.76", "O -0.43 -1.03 -3.26", "In 3.31 0.30 0.59", "In 1.02 0.28 3.20", "O -2.68 -3.15 -0.74", "O 2.33 -1.04 1.99"], "next_state_found": {"method": "HSE06", "higher_by_eV": {"HSE06": 0.09}, "net_spin_μB": 0, "structure": "One H lies between the sites, with 1 O at 0.99 Å. A 4-fold site of O is empty, 2.54 Å from the H."}}, {"method": "HSE06", "charge": 2, "stable_for_fermi_levels_eV": null, "net_spin_μB": 1, "structure": "One H lies between the sites, with 1 O at 0.98 Å. A 4-fold site of O is empty, 3.18 Å from the H. Its largest moments, in μB, are 0.10 on In.", "energy_eV": {"HSE06": 547.665}, "of_which_Kumagai_Oba_correction_eV": 0.527}, {"method": "HSE06", "charge": 1, "stable_for_fermi_levels_eV": [2.02, 2.6], "net_spin_μB": 0, "structure": "One H lies on a 4-fold site of O, with 3 In at 2.06 to 2.45 Å.", "energy_eV": {"HSE06": 549.451}, "of_which_Kumagai_Oba_correction_eV": 0.115, "nearest_atoms": ["H -0.01 0.01 0.10", "In -1.12 1.55 0.90", "In 1.47 -1.38 0.89", "In 1.51 1.23 -1.38", "In -0.82 -1.46 -1.78", "O 0.42 0.04 -2.74", "O 0.10 2.65 -0.56", "O 0.45 -2.68 -0.50", "O 2.70 -0.36 -0.55", "O -2.20 -0.01 1.81"], "next_state_found": {"method": "HSE06", "higher_by_eV": {"HSE06": 0.64}, "net_spin_μB": 0, "structure": "One H lies between the sites, with 1 O at 0.98 Å. A 4-fold site of O is empty, 3.18 Å from the H."}}], "search": {"charges_tried": [-1, 0, 1, 2, 3], "r2SCAN_relaxations_in_the_small_cell": 351, "r2SCAN_relaxations_in_the_main_cell": 20, "HSE06_relaxations": 11}, "host_crystal": {"lattice": "relaxed in r²SCAN", "primitive_cell_Å": ["5.0785 5.0785 5.0785", "5.0785 -5.0785 -5.0785", "-5.0785 5.0785 -5.0785"], "atoms_Å": ["In 0.0000 0.0000 0.0000", "In 0.0000 5.0785 0.0000", "In 0.0000 0.0000 -5.0785", "In 5.0785 0.0000 0.0000", "In -2.1945 5.0785 -2.5393", "In 7.2731 0.0000 -2.5393", "In 2.1945 0.0000 -2.5393", "In 2.8840 5.0785 -2.5393", "In 2.5393 2.8840 0.0000", "In 2.5393 2.1945 -5.0785", "In 7.6178 2.1945 0.0000", "In -2.5393 2.8840 -5.0785", "In 0.0000 2.5393 -7.2731", "In 5.0785 2.5393 2.1945", "In 5.0785 2.5393 -2.8840", "In 0.0000 2.5393 -2.1945", "O 0.9685 1.4232 -3.7361", "O 4.1100 3.6553 -1.3424", "O -0.9685 3.6553 -3.7361", "O 6.0471 1.4232 -1.3424", "O 0.9685 8.7339 -1.3424", "O 4.1100 -3.6553 -3.7361", "O -0.9685 6.5017 -1.3424", "O 6.0471 -1.4232 -3.7361", "O 1.3424 6.0471 -3.6553", "O 3.7361 -0.9685 -1.4232", "O 1.3424 4.1100 -1.4232", "O 3.7361 0.9685 -3.6553", "O 3.7361 6.0471 3.6553", "O 1.3424 -0.9685 -8.7339", "O 3.7361 4.1100 1.4232", "O 1.3424 0.9685 -6.5017", "O 1.4232 6.4210 0.9685", "O 3.6553 -1.3424 -6.0471", "O 3.6553 6.4210 -0.9685", "O 1.4232 -1.3424 -4.1100", "O 3.6553 3.7361 -4.1100", "O 1.4232 1.3424 -0.9685", "O 1.4232 3.7361 -6.0471", "O 3.6553 1.3424 0.9685"], "static_permittivity_in_r2SCAN_xx_yy_zz": [10.5, 10.5, 10.5], "supercells": {"small": {"atoms": 80, "nearest_image_Å": 10.2}, "main": {"atoms": 160, "nearest_image_Å": 14.4, "matrix": [[-1, 1, 0], [-1, -1, -2], [-1, -2, -1]], "k_point": [-0.02, 0.52, -0.25]}, "large": {"atoms": 320, "nearest_image_Å": 17.6}}}, "notes_on_the_results": {"notes_with_values_in_HSE06_unless_they_name_another_method": ["v_O–H_i(+1) is simply that atom on the vacancy's site.", "In HSE06 the host traps a hole by itself, 0.11 eV from the band's edge, so a further one that a defect holds no more than 0.05 eV deeper isn't counted."]}, "run_times": ["search of many r²SCAN relaxations, four at a time, in the small cell, 10 runs (79 to 81 atoms): 490 to 1,939 s each on 16 vCPUs (AMD EPYC).", "r²SCAN relaxation, in the main cell, 21 runs: 64 to 286 s each on 8 vCPUs (AMD EPYC, Intel Xeon).", "HSE06 band edges, in the primitive cell (40 atoms): 15 s on 32 vCPUs (AMD EPYC).", "r²SCAN band edges, in the primitive cell, 2 runs (40 atoms): 7 to 12 s each on 32 vCPUs (AMD EPYC).", "HSE06 relaxation, in the main cell, 12 runs: 6 to 14 s each on one H100.", "r²SCAN relaxation, in the large cell: 54 s on 32 vCPUs (AMD EPYC).", "r²SCAN relaxation, in the large cell, 2 runs: 6 to 7 s each on one H100.", "PBE0 relaxation, in the main cell, 3 runs: 6 to 7 s each on one H100.", "PBE0 band edges, in the primitive cell (40 atoms): 12 s on 32 vCPUs (AMD EPYC)."]}